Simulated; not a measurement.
{"material": "amorphous Si₅₂C₂₃H₁₈B₇ at 1.902 g/cm³", "nominal_atomic_percent": {"B": 7.0, "C": 23.0, "H": 18.0, "Si": 52.0}, "how_its_cells_were_made": "Learned potentials (NEPs) cooled 6 melts of about 114 atoms (starting temperature 3000 to 3500 K) at 6.5 to 31 K/ps, at the stated density. Of several coolings of each, the amorphous one of lowest energy was annealed by the learned potential PET-MAD. The amorphous ones were 2 from NEP89 and 4 from the NEP fitted to PBEsol. VASP, in r²SCAN+rVV10 without spin, then relaxed each glass's atoms at 0 K. Springs hindered gas molecules from forming while it was hot. The density is an input. So fast a quench leaves far more dangling bonds than a real film has, and the composition may really crystallise or unmix.", "cell": "Number 1 of 6. One cell's values scatter about the glass's.", "atoms_in_the_cell": {"B": 8, "C": 26, "H": 20, "Si": 59}, "structure": {"method": "A learned potential's quench, last relaxed in r²SCAN+rVV10 by our DFT code.", "cubic_cell_side_angstrom": 12.192, "positions_angstrom": {"B": [[11.25, 7.38, 1.29], [3.59, 11.87, 2.59], [0.98, 8.81, 11.37], [10.34, 7.19, 8.23], [10.63, 5.45, 11.89], [2.17, 8.22, 1.58], [10.71, 2.24, 8.21], [10.95, 0.75, 8.92]], "C": [[4.23, 11.01, 1.38], [8.98, 4.81, 6.42], [0.84, 7.18, 11.08], [2.11, 0.55, 0.89], [3.31, 11.21, 4.03], [10.49, 6.42, 3.97], [5.09, 9.82, 1.98], [9.39, 0.08, 9.14], [0.29, 11.1, 2.9], [0.93, 7.96, 8.18], [0.82, 5.45, 6.19], [0.3, 3.94, 4.08], [10.61, 7.44, 6.69], [1.57, 9.3, 0.57], [9.46, 3.03, 8.95], [11.1, 8.65, 1.83], [2.81, 0.97, 2.14], [9.97, 9.61, 4.46], [0.86, 9.09, 5.35], [11.12, 3.07, 6.92], [2.5, 8.66, 3.1], [10.35, 8.08, 9.53], [11.02, 5.8, 8.65], [0.47, 9.94, 10.36], [10.93, 10.19, 7.45], [11.41, 5.95, 1.03]], "H": [[10.66, 2.05, 2.76], [11.79, 0.06, 8.4], [3.19, 11.66, 6.75], [9.85, 11.76, 2.71], [10.67, 4.27, 11.63], [4.88, 10.82, 9.25], [9.62, 3.11, 10.03], [3.91, 4.68, 10.96], [6.36, 4.83, 5.51], [3.53, 7.77, 0.92], [9.38, 5.9, 11.8], [8.26, 7.2, 5.32], [11.45, 11.13, 7.27], [8.64, 7.94, 2.84], [10.85, 0.02, 4.86], [2.55, 4.27, 8.35], [6.4, 3.82, 2.96], [2.05, 10.31, 7.6], [6.13, 9.64, 10.96], [5.08, 7.18, 2.59]], "Si": [[10.08, 4.39, 7.89], [5.63, 3.91, 8.44], [0.06, 5.81, 4.42], [4.04, 7.8, 6.8], [10.83, 3.35, 3.46], [3.43, 2.76, 2.21], [10.06, 8.18, 3.26], [0.9, 1.84, 0.28], [1.85, 11.47, 10.34], [6.51, 1.86, 0.35], [1.62, 7.6, 4.33], [2.66, 5.69, 5.65], [2.23, 3.81, 3.98], [7.53, 11.78, 0.4], [6.48, 6.66, 11.96], [9.14, 10.69, 8.03], [11.77, 9.21, 8.89], [8.3, 1.57, 8.59], [4.21, 9.55, 3.68], [1.99, 7.4, 9.61], [3.66, 0.18, 5.53], [9.5, 6.41, 5.59], [1.16, 6.34, 0.64], [11.07, 9.1, 5.95], [5.05, 7.98, 1.32], [0.87, 0.73, 2.45], [5.84, 1.48, 8.71], [2.56, 10.97, 0.34], [11.48, 11.05, 11.49], [7.18, 4.22, 6.61], [11.23, 6.59, 10.35], [12.17, 6.54, 7.36], [9.18, 11.26, 10.8], [2.04, 3.93, 0.72], [1.62, 10.19, 3.91], [8.32, 5.17, 0.72], [4.36, 7.38, 9.19], [7.99, 9.88, 4.44], [5.89, 0.57, 6.44], [5.09, 5.38, 10.31], [5.77, 8.9, 5.46], [0.06, 0.85, 10.53], [7.12, 10.76, 6.43], [6.61, 8.37, 10.32], [12.16, 10.05, 1.35], [6.84, 10.62, 2.39], [4.36, 12.06, 9.92], [10.16, 5.35, 2.41], [5.21, 12.08, 12.18], [10.76, 11.21, 3.75], [7.15, 0.75, 2.83], [2.6, 2.38, 5.84], [8.79, 9.12, 9.75], [5.75, 2.56, 2.5], [3.57, 4.05, 7.25], [1.9, 8.98, 6.94], [7.77, 1.96, 6.25], [0.45, 3.57, 6.01], [9.71, 3.2, 5.61]]}}, "density": {"method": "It's an input.", "g_per_cm3": 1.9}, "pressure": {"method": "The static pressure at that density, in r²SCAN+rVV10 by our DFT code.", "known_error": "It was within 1.5 GPa of VASP's in 19 films. It depends on the quench, and isn't a prediction of a deposited film's stress.", "gpa": -4.9}, "thermal_conductivity": {"method": "Calculated by the harmonic theory of Allen and Feldman, in r²SCAN+rVV10 without spin, by our plane-wave PAW DFT code. That relaxed the cell's atoms again at its volume, to 0.003 eV/Å, and found its force constants by perturbation theory, at 500 eV and the k-point (¼, ¼, ¼). They were interpolated to 4×4×4 wavevectors. The long-ranged forces of the Born charges are left out in this cell, where the filled and empty levels at that k-point, which may be a defect's, lie within 0.5 eV, and the levels there are smeared by 0.05 eV. A mode's diffusivity sums its couplings to the others by the heat flux, and we gave that sum's delta function a Gaussian's standard deviation of 1.3 meV, which is four spacings of the lower half of the modes. The modes have Bose–Einstein statistics, and the structure is frozen at every temperature. Anharmonicity, the long free paths of sound waves, any electrons' heat and a film's interfaces are left out.", "known_error": "It failed its check, and can read far too low. For 17 films of silicon nitride, silicon and carbon at room temperature, it gave a median 0.7 of the measured value, and 0.4 to 1.0 for eight in ten. It told them apart no better than one constant does. Hydrogenated silicon came out at a third of the measured value, and a bulk diamond-like carbon at under a tenth. Three carbon films read 0.8 to 1.5 at room temperature, and 0.4 to 0.9 at 100 K.", "at_300_k_w_per_m_k": 0.516, "along_x_y_and_z_at_300_k_w_per_m_k": [0.515, 0.491, 0.541], "by_temperature_w_per_m_k": {"100 K": 0.278, "150 K": 0.383, "200 K": 0.447, "250 K": 0.489, "300 K": 0.516, "400 K": 0.548, "500 K": 0.565, "600 K": 0.575}}, "run_times": ["r²SCAN+rVV10 relaxation, perturbation theory and Allen–Feldman sums in our DFT code (113 atoms): 1,664 s on 16 vCPUs (AMD EPYC)."]}